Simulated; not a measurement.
{"formula": "MnCuSb", "space_group": "F-43m", "property": "optical response and colour of a metal", "method": {"name": "r²SCAN", "program": "dft", "known_error": "In our tests on 21 metals, its reflectance near 633 nm missed the measured one by 4 percentage points in the median, but by 19 to 28 in copper, TiN and AuAl₂, and in an earlier test by 38 in VN."}, "notes": ["The spectrum is that of independent particles, without local fields or spin–orbit coupling. The free electrons' damping isn't calculated, but taken as 0.1 eV. The transitions between bands are smeared by 0.1 eV, and their lifetimes, which would smooth peaks and dips, are left out.", "A reflectance is a flat surface's at normal incidence, and the colour is that of its mirror reflection in daylight. They and ε are means over polarisations. The film is free-standing and has that mean ε, and the sunlight is AM1.5G. The sphere is far smaller than the wavelength, and a value for a range is a mean over photon energy. The dip is the lowest clear local minimum from 390 to 750 nm, and its place is only rough.", "The lowest plasmon is taken as the first energy at which ε₁ rises through zero with an ε₂ under 2, or under 5 if that zero is sharp. The strongest peak of energy loss can lie far higher. Over 8 eV ε₁ often grazes zero, so the plasmon can be many eV wide, and another zero could have counted. Its energy hasn't been tested against measurement.", "The remaining notes are on the crystal's structure and ground state.", "r²SCAN can give a metal moments that are too large, or that the real one lacks, and can choose the wrong order.", "r²SCAN's large moments on Mn made several metals' volumes over 5% too large in our tests."], "caution": "Some of these results are doubtful; see the notes after them.", "values": {"unscreened_plasma_energy_of_free_electrons_eV": 1.63, "lowest_plasmon_eV": 14.73, "interband_onset_eV": null, "reflectance_percent": {"450 nm": 55, "550 nm": 48, "633 nm": 48, "650 nm": 49}, "permittivity_at_633_nm": {"ε1": 11, "ε2": 19}, "dip_in_reflectance": {"wavelength_nm": 580, "reflectance_percent": 47}, "interband_ε2": {"0.5 eV": 11, "0.75 eV": 13, "1 eV": 13, "1.25 eV": 21, "1.5 eV": 24, "2 eV": 19, "3 eV": 20, "5 eV": 9.2}, "colour_CIELAB": {"L*": 75, "a*": 1, "b*": -6, "C*": 7}, "sunlight_absorbed_by_an_opaque_piece_percent": 50, "daylight_through_a_10_nm_film_percent": 21, "width_of_hyperbolic_range_eV": null, "absorption_of_a_small_sphere_in_water_um2_per_um3": {"400 to 700 nm": 9.7, "700 to 1350 nm": 3.1}, "mean_interband_ε2_from_800_to_2500_nm": 17}, "structure": {"cell": {"a": 6.086}, "sites": [["Mn", "4a", 0, 0, 0], ["Cu", "4c", 0.25, 0.25, 0.25], ["Sb", "4b", 0.5, 0.5, 0.5]], "relaxed_in": "r²SCAN", "starting_structure": "a calculated one from the Materials Project"}, "ground_state": {"method": "r²SCAN", "program": "dft", "energy_above_hull_meV_per_atom": 28, "magnetic_order": "antiferromagnetic"}, "notes_on_the_results": {"notes": ["The free electrons' plasma energy is 1.63 eV (1.7 along a, 1.7 along b and 1.5 along c). The mean ε₁ first rises through zero at 0.22 eV, but with an ε₂ of 44 that is too damped to count as a plasmon. The lowest zero that is sharp, or has little loss, is the plasmon at 14.73 eV.", "Up to 8 eV, the mean ε₂ of the transitions between bands has local peaks of 25 at 1.4 eV and 26 at 2.6 eV. It is already over 1 at 0.3 eV, the lowest energy that is looked at, so no onset is given. A clear window, in which it stays under 1 just above the plasmon, is looked for only where the plasmon lies under 5 eV.", "The absorption of a small sphere of it in water has no strong, clear peak between 0.5 and 5 eV, but rises to 58 μm² per μm³ by 5 eV. The sphere's plasmon needs ε₁ near −3.5 and a small ε₂.", "From 3.25 eV to 3.51 eV, ε₁ is negative for one polarisation and positive for another, and that is the widest of several such stretches. But to count as hyperbolic it has to be larger in size than ε₂ in both, and no such range is 0.05 eV wide. Within that stretch it comes nearest at 3.48 eV, where ε is −0.34 + 14i along a and 0.35 + 14i along c.", "r²SCAN puts the filled d bands of Cu too high, so any transitions from them begin too low, in a true metal by some tenths of an eV. These are the figures of the magnetic order that is given, and can change much with that order. The plasma energy and colour can be far off if the moments are false. Its magnetic order, with its orbitals, has less symmetry than the structure, and so adds to any difference between polarisations. Domains, or warmth, would average that part out.", "The order of its spins splits polarisations that the structure makes alike, so its contrast between polarisations and any hyperbolic range may owe something to that order, and aren't given as values."]}, "run_times": {"this_property": ["r²SCAN single point with independent-particle optics (6 atoms, 768 k-points, 44 empty bands, spin-polarised): 29 min on 4 vCPUs (AMD EPYC)."]}}